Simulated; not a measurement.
{"formula": "Na4PuO4(OH)3·2H2O", "space_group": "P-1", "property": "orbital make-up of the electronic states", "method": {"name": "r²SCAN+U (U = 1 eV on Pu), with Löwdin's projections of the states", "program": "dft", "known_error": "We haven't tested it with a U on an f shell, and without a U another choice of orbitals often changes a share by 10 to 60% of itself, and typically moves a centre by 0.1 eV, or by 0.3 for an early metal's d and 0.7 for a metal's p."}, "notes": ["The DFT code projects the states on free atoms' orbitals, made orthogonal by Löwdin's method, and our own script averages over energy, so counts and shares are approximate.", "A shell's centre is the mean energy of the middle 80% of its filled states, over all its element's atoms, and its marks are the means around their 10% and 90% points. Its count includes its share of the bonds, so a formally empty shell has one too.", "What a shell has below the lowest energy that is counted, as in the 2s bands of N, O and F, is left out, so its count can be short.", "Energies are from the valence-band top, and states are counted down to −12 eV. A shell may have gaps between its marks, so its centre is a mean and needn't be a level. Weight in a distant band can pull a mark far out, and the centre too.", "The U lowers the filled states of the shell that it acts on and raises the empty ones, so these figures depend on its size.", "In reality the 5f states of Pu are much changed by spin–orbit coupling and by correlation, which are left out, so their figures are only a rough guide.", "The shares of the highest filled and the lowest empty state are means over any states that are degenerate with them. Those within 0.3 eV can differ, since a flatter band nearby can outweigh that state.", "The rest of the states lies in shells that aren't named, such as most elements' outer s, or in no orbital, as between the atoms. Most metals' empty p shells aren't projected on, so their neighbours' counts and shares take in part of that weight.", "The d shell of Pu is wide enough to take in part of the neighbours' states, so its weight in the filled states can be too high.", "The remaining notes are on the crystal's structure and ground state.", "With spin–orbit coupling a gap in r²SCAN+U is usually too narrow, so it needn't be nearer the real one than the gap without.", "r²SCAN+U can choose the wrong magnetic order, or give one to a crystal that really has none."], "caution": "The crystal's structure or ground state is in some doubt; see the notes after the results.", "structure": {"cell": {"a": 5.903, "b": 8.034, "c": 10.827, "alpha": 104.4, "beta": 101.23, "gamma": 106.4}, "sites": [["Na", "2i", 0.0238, 0.2189, 0.0932], ["Na", "2i", 0.1139, 0.352, 0.4252], ["Na", "2i", 0.2894, 0.033, 0.584], ["Na", "2i", 0.4464, 0.1588, 0.9244], ["Pu", "2i", 0.1353, 0.9141, 0.2483], ["O", "2i", 0.017, 0.1981, 0.5966], ["O", "2i", 0.0784, 0.9479, 0.747], ["O", "2i", 0.1082, 0.2721, 0.8961], ["O", "2i", 0.2511, 0.5808, 0.6373], ["O", "2i", 0.2561, 0.6325, 0.8836], ["O", "2i", 0.2915, 0.0362, 0.0932], ["O", "2i", 0.3156, 0.4509, 0.2794], ["O", "2i", 0.3515, 0.7809, 0.2408], ["O", "2i", 0.3776, 0.1031, 0.3916], ["H", "2i", 0.0875, 0.3306, 0.6316], ["H", "2i", 0.2054, 0.5099, 0.8912], ["H", "2i", 0.2535, 0.6135, 0.7865], ["H", "2i", 0.3518, 0.6878, 0.6223], ["H", "2i", 0.3264, 0.5689, 0.2669], ["H", "2i", 0.4273, 0.1471, 0.1474], ["H", "2i", 0.4889, 0.4546, 0.3102]], "relaxed_in": "r²SCAN+U (U = 1 eV on Pu)", "starting_structure": "a measured one from the Crystallography Open Database"}, "values": {"filled_shells": {"Pu 6d": {"electrons_per_atom": 1.7, "centre_eV": -3.12, "lower_mark_eV": -4.6, "upper_mark_eV": -2.1}, "Pu 5f": {"electrons_per_atom": 4.8, "centre_eV": -1.56, "lower_mark_eV": -3.0, "upper_mark_eV": -0.4}, "O 2p": {"electrons_per_atom": 4.8, "centre_eV": -2.15, "lower_mark_eV": -5.2, "upper_mark_eV": -0.3}, "H 1s": {"electrons_per_atom": 0.3, "centre_eV": -5.72, "lower_mark_eV": -7.0, "upper_mark_eV": -3.4}}, "shares_within_0.3_eV_of_the_valence_band_top_percent": {"O 2p": 86, "Pu 5f": 9, "the rest": 4}, "shares_within_0.3_eV_of_the_conduction_band_bottom_percent": {"Pu 5f": 77, "O 2p": 19, "the rest": 3}, "shares_of_the_highest_filled_state_percent": {"O 2p": 81, "Pu 5f": 13, "the rest": 5}, "shares_of_the_lowest_empty_state_percent": {"Pu 5f": 79, "O 2p": 17, "the rest": 3}, "other_spins_edge_below_the_valence_band_top_eV": 0.1, "other_spins_edge_above_the_conduction_band_bottom_eV": 0.1, "top_and_bottom_have_opposite_spins": true}, "ground_state": {"method": "r²SCAN+U", "program": "dft", "energy_above_hull_meV_per_atom": 0, "magnetic_order": "ferromagnetic", "kind_of_order_is_decided_in_this_method": false}, "notes_on_the_results": {"notes": ["The remaining notes are on the crystal's structure and ground state.", "The ground state's moments on plutonium are the spins alone, without the orbital moments that spin–orbit coupling brings. The real moments on plutonium, and their order, may be quite different, or they may vanish.", "The magnetic order is undecided, since the lowest states are too close to rank with confidence.", "The electrons with a U may settle in several states, and this is the lowest that a search found in this cell."]}, "run_times": {"this_property": ["r²SCAN+U single point with density of states (42 atoms, 60 k-points, 480-point k-mesh for the density of states, spin-polarised): 5.0 min on 16 vCPUs (AMD EPYC)."]}}